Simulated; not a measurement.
{"formula": "Ca5Sb2Te2", "space_group": "Cmce", "property": "phonon spectrum", "method": {"name": "harmonic phonons by finite displacements in r²SCAN+rVV10", "program": "The DFT code for the forces and phonopy 4.13 for the interpolation, with our own scripts for the force constants and sums", "known_error": "In our tests of r²SCAN on insulators without moments, the highest optical frequency at Γ, without any longitudinal shift, was typically 1.3% from the measured one (91 crystals) and the entropy at 298 K 1.2% (62), with nine in ten within about 6 and 4%, but one soft polar mode was 30% too low."}, "notes": ["The force constants are from frozen waves at 6 distinct wavevectors, on a superlattice that is at least 16 Å across.", "The LO–TO splitting is from Born charges and ε∞ found by perturbation theory with r²SCAN.", "The optical frequencies at Γ are without the shift of the longitudinal modes.", "The sums over the modes are given whether or not the crystal survives to each temperature, and leave out anharmonicity and thermal expansion.", "An instability between the calculated wavevectors could be missed, as could a weak one to a uniform strain.", "The Debye temperature is that of a Debye spectrum with the same mean frequency, and can lie far from the usual one, which rests on the sound waves.", "The dispersion's lines are in the reciprocal axes of the conventional cell, and run from Γ up to the wave that doubles the primitive cell. A point with * is interpolated, which is least sure for the lowest branches, and can make a real mode imaginary. At ζ = 0 the longitudinal modes have their shift for that direction.", "Wavevectors q are in the reciprocal axes of the conventional cell.", "The values leave out spin–orbit coupling.", "The remaining notes are on the crystal's structure and ground state.", "Without spin–orbit coupling, a narrow gap in r²SCAN+rVV10 of a compound of Sb, Te, Hg or Tl can be too wide as well as too narrow.", "With spin–orbit coupling a gap in r²SCAN+rVV10 is usually too narrow, so it needn't be nearer the real one than the gap without."], "values": {"has_imaginary_modes": false, "highest_frequency_cm-1": 245, "optical_frequencies_at_gamma_cm-1": [48, 51, 65, 67, 69, 73, 74, 82, 83, 85, 86, 92, 92, 98, 99, 102, 105, 106, 110, 114, 115, 116, 117, 118, 122, 122, 122, 123, 127, 127, 128, 134, 140, 140, 157, 164, 166, 168, 186, 187, 187, 190, 192, 192, 204, 216, 217, 220, 226, 230, 232], "highest_longitudinal_frequency_at_gamma_cm-1": 241, "frequencies_at_zone_boundary_cm-1": {"q = (1, 0, 0)": [31, 40, 44, 52, 56, 57, 62, 74, 77, 82, 82, 84, 84, 86, 89, 94, 95, 97, 98, 99, 100, 104, 112, 114, 114, 115, 116, 120, 124, 124, 126, 128, 129, 130, 137, 140, 140, 160, 165, 167, 177, 180, 186, 190, 191, 192, 203, 205, 217, 220, 224, 228, 233, 245], "q = (0, 0, 1/2)": [42, 42, 45, 45, 62, 62, 63, 63, 77, 77, 78, 78, 92, 92, 93, 93, 98, 98, 104, 104, 104, 104, 108, 108, 114, 114, 118, 118, 119, 119, 122, 122, 137, 137, 147, 147, 148, 148, 166, 166, 181, 181, 189, 189, 196, 196, 197, 197, 220, 220, 221, 221, 230, 230], "q = (1/2, 1/2, 0)": [42, 42, 52, 52, 65, 65, 69, 69, 75, 75, 77, 77, 85, 85, 92, 92, 94, 94, 100, 100, 107, 107, 112, 112, 113, 113, 116, 116, 119, 119, 123, 123, 140, 140, 141, 141, 148, 148, 166, 166, 181, 181, 186, 186, 193, 193, 204, 204, 218, 218, 222, 222, 232, 232], "q = (1, 0, 1/2)": [52, 52, 55, 55, 58, 58, 70, 70, 78, 78, 82, 82, 83, 83, 87, 87, 93, 93, 98, 98, 108, 108, 112, 112, 112, 112, 115, 115, 117, 117, 125, 125, 135, 135, 143, 143, 150, 150, 165, 165, 180, 180, 186, 186, 194, 194, 206, 206, 219, 219, 221, 221, 234, 234], "q = (1/2, 1/2, 1/2)": [54, 54, 57, 57, 60, 60, 65, 65, 77, 77, 81, 81, 83, 83, 87, 87, 94, 94, 101, 101, 107, 107, 110, 110, 112, 112, 115, 115, 117, 117, 128, 128, 133, 133, 144, 144, 159, 159, 168, 168, 183, 183, 185, 185, 192, 192, 202, 202, 205, 205, 220, 220, 241, 241]}, "dispersion_cm-1": {"(ζ, 0, 0)": {"ζ = 0": [0, 0, 0, 48, 51, 65, 67, 69, 73, 74, 82, 83, 85, 86, 92, 92, 98, 99, 102, 105, 106, 110, 114, 116, 117, 118, 118, 122, 122, 122, 123, 127, 127, 128, 134, 140, 151, 157, 164, 165, 168, 186, 187, 191, 192, 192, 204, 204, 217, 220, 226, 230, 232, 241], "ζ = 1/2*": [20, 24, 49, 50, 50, 61, 64, 68, 73, 75, 75, 82, 85, 89, 92, 94, 98, 100, 101, 101, 108, 108, 109, 110, 112, 118, 118, 122, 123, 125, 125, 127, 130, 131, 133, 138, 148, 154, 165, 167, 175, 182, 186, 190, 191, 192, 203, 206, 217, 220, 220, 230, 235, 243], "ζ = 1": [31, 40, 44, 52, 56, 57, 62, 74, 77, 82, 82, 84, 84, 86, 89, 94, 95, 97, 98, 99, 100, 104, 112, 114, 114, 115, 116, 120, 124, 124, 126, 128, 129, 130, 137, 140, 140, 160, 165, 167, 177, 180, 186, 190, 191, 192, 203, 205, 217, 220, 224, 228, 233, 245]}, "(0, ζ, 0)": {"ζ = 0": [0, 0, 0, 48, 51, 65, 69, 71, 73, 74, 83, 84, 85, 86, 92, 92, 98, 99, 102, 106, 107, 110, 114, 115, 116, 117, 118, 122, 122, 122, 123, 127, 128, 130, 140, 140, 147, 157, 164, 168, 186, 187, 187, 187, 191, 192, 196, 204, 216, 220, 226, 226, 230, 232], "ζ = 1/2*": [36, 41, 55, 57, 61, 64, 68, 69, 73, 75, 78, 79, 84, 86, 91, 93, 98, 98, 99, 99, 103, 106, 108, 112, 115, 115, 116, 119, 120, 122, 123, 124, 133, 135, 142, 143, 150, 156, 161, 168, 178, 184, 188, 189, 191, 194, 198, 205, 217, 220, 221, 224, 231, 233], "ζ = 1": [31, 40, 44, 52, 56, 57, 62, 74, 77, 82, 82, 84, 84, 86, 89, 94, 95, 97, 98, 99, 100, 104, 112, 114, 114, 115, 116, 120, 124, 124, 126, 128, 129, 130, 137, 140, 140, 160, 165, 167, 177, 180, 186, 190, 191, 192, 203, 205, 217, 220, 224, 228, 233, 245]}, "(0, 0, ζ)": {"ζ = 0": [0, 0, 0, 48, 52, 65, 67, 73, 74, 76, 82, 83, 85, 86, 92, 92, 98, 100, 102, 105, 106, 110, 114, 115, 116, 117, 118, 122, 122, 122, 123, 127, 127, 134, 140, 140, 144, 157, 164, 165, 186, 187, 187, 191, 192, 192, 195, 204, 216, 217, 226, 227, 230, 232], "ζ = 1/4*": [23, 25, 38, 50, 53, 65, 66, 68, 74, 79, 79, 80, 85, 91, 95, 95, 96, 96, 103, 104, 109, 109, 110, 113, 113, 116, 117, 118, 121, 122, 122, 125, 131, 137, 142, 144, 145, 154, 162, 172, 177, 187, 187, 190, 193, 193, 196, 202, 217, 217, 224, 226, 230, 231], "ζ = 1/2": [42, 42, 45, 45, 62, 62, 63, 63, 77, 77, 78, 78, 92, 92, 93, 93, 98, 98, 104, 104, 104, 104, 108, 108, 114, 114, 118, 118, 119, 119, 122, 122, 137, 137, 147, 147, 148, 148, 166, 166, 181, 181, 189, 189, 196, 196, 197, 197, 220, 220, 221, 221, 230, 230]}}, "density_of_states": {"bin_width_cm-1": 20, "percent_of_modes": [0, 1, 7, 12, 14, 19, 10, 6, 5, 10, 7, 7, 0]}, "mean_frequency_cm-1": 129, "mean_frequency_by_element_cm-1": {"Ca": 156, "Sb": 108, "Te": 81}, "debye_temperature_of_the_mean_frequency_K": 247, "widest_gap_cm-1": 0, "zero_point_energy_meV_per_atom": 23.9, "vibrational_free_energy_meV_per_atom": {"50 K": 23, "100 K": 17, "200 K": -7, "298 K": -43, "600 K": -197, "1000 K": -461}, "vibrational_entropy_J_per_K_mol_atoms": {"50 K": 5.5, "100 K": 15.7, "200 K": 30.4, "298 K": 39.8, "600 K": 56.9, "1000 K": 69.5}, "isochoric_heat_capacity_J_per_K_mol_atoms": {"50 K": 10.3, "100 K": 18.6, "200 K": 23.0, "298 K": 24.0, "600 K": 24.7, "1000 K": 24.9}, "isochoric_specific_heat_at_298_K_J_per_g_K": 0.309, "mean_on_site_force_constant_N_per_m": {"Ca": 63, "Sb": 96, "Te": 58}, "rms_displacement_along_one_axis_at_298_K_Å": {"Ca": 0.113, "Sb": 0.093, "Te": 0.115}, "rms_displacement_along_one_axis_at_0_K_Å": {"Ca": 0.056, "Sb": 0.039, "Te": 0.043}, "rms_displacement_by_axis_at_298_K_Å": {"Ca": {"a": 0.106, "b": 0.116, "c": 0.115}, "Sb": {"a": 0.1, "b": 0.09, "c": 0.089}, "Te": {"a": 0.09, "b": 0.123, "c": 0.128}}}, "structure": {"cell": {"a": 15.425, "b": 8.492, "c": 8.535}, "sites": [["Ca", "4a", 0, 0, 0], ["Ca", "16g", 0.128, 0.1533, 0.3506], ["Sb", "8f", 0, 0.1542, 0.6547], ["Te", "8d", 0.2039, 0, 0]], "relaxed_in": "r²SCAN+rVV10", "starting_structure": "a calculated one from the Alexandria database"}, "ground_state": {"method": "r²SCAN+rVV10", "program": "dft", "energy_above_hull_meV_per_atom": 33, "magnetic_order": "none"}, "notes_on_the_results": {"notes": ["The zone's boundary is listed only where a wave doubles the cell. The softest mode there has 36% of its kinetic energy on Sb, 34% on Te and 30% on Ca.", "The spectrum has no gap wider than 6 cm⁻¹."]}, "run_times": {"this_property": ["r²SCAN+rVV10 single point, 73 runs: from 37 s (18 atoms, 128 k-points) to 4.4 min (36 atoms, 64 k-points) on 16 vCPUs, summing to 1.7 h.", "r²SCAN DFPT permittivity and Born charges with their ground state (18 atoms, 48 k-points, 5×5×5 k-mesh for the density and further k-points of its own for the field's response): 2.3 min on 16 vCPUs (AMD EPYC).", "phonopy, phonon spectrum and thermal properties from given force constants (18 atoms): 4 s on 4 vCPUs (AMD EPYC).", "phonopy, phonon density of states from given force constants (18 atoms): 3 s on 4 vCPUs (AMD EPYC).", "phonopy, phonon dispersion from given force constants (18 atoms): 2 s on 4 vCPUs (AMD EPYC).", "Together these used 28 vCPU-hours."]}}